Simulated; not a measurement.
{"formula": "CsBrF6", "space_group": "R-3", "property": "lattice thermal conductivity", "of": {"temperature_K": 300}, "method": {"name": "the phonons' Boltzmann equation with three-phonon, four-phonon and isotope scattering, and wave-like tunnelling between branches, on forces from r²SCAN", "program": "The DFT code, phono3py 4.13 and FourPhonon 1.3, with our own scripts for the force constants", "known_error": "In our tests near 300 K, some in PBEsol, crystals that were too anharmonic for this method or had imaginary modes came out at 0.3 to 4 times the measured value."}, "notes": ["Wavevectors q are in the reciprocal axes of the conventional cell.", "The remaining notes are on the crystal's structure and ground state.", "The gap of a halide in r²SCAN is typically 25 to 35% too narrow, by our tests."], "caution": "Some of these results are doubtful; see the notes after them.", "structure": {"cell": {"a": 7.886, "c": 8.006}, "sites": [["Cs", "3a", 0, 0, 0], ["Br", "3b", 0, 0, 0.5], ["F", "18f", 0.0521, 0.2139, 0.6377]], "relaxed_in": "r²SCAN", "starting_structure": "a measured one from the Crystallography Open Database"}, "values": {"conductivity_W_per_m_K": null}, "ground_state": {"method": "r²SCAN", "program": "dft", "energy_above_hull_meV_per_atom": 0, "magnetic_order": "none"}, "notes_on_the_results": {"notes": ["The conductivity isn't settled, since at 300 K the calculated widths of its phonons are on average 19.2% of their frequencies, counting none as over 100%, and we trust this perturbation theory only up to 8%. Without four-phonon scattering, whose calculated rates are unsure once they are so high, the mean width would be 3.7%. The fitted force constants give no imaginary phonon.", "The solution itself came to 0.57 W/(m K), as a mean over directions. That and the figures below may be far off, and count as no values. In our tests, crystals that were too anharmonic mostly came out at 0.4 to 0.9 times their measured conductivities, but CuI at 4 times. The force constants were fitted to the forces in 170 randomly displaced supercells, with Born charges found by perturbation theory with r²SCAN.", "By direction, the solution came to 0.49 W/(m K) in the plane of a and b, and 0.71 along c.", "The heat capacity is 2.03 MJ/(m³ K). In displacements as large as classical thermal motion's, the cubic forces are 20% of the harmonic ones. The strongest bonds set that figure, which says little of a loosely held atom. Over all the modes, most of which carry little heat, the phonons' widths are on average 19.2% of their frequencies, and would be 3.7% without four-phonon scattering. Four-phonon collisions make 50% of the scattering of those that carry the heat.", "Half of the heat is carried by phonons below 34 cm⁻¹, and nine tenths below 528, in a spectrum that reaches 587 and whose widest gap runs from 244 to 417. Half is carried by free paths of over 2.0 nm, in modes that hold 2.8% of the heat capacity. Half is carried by phonons that are faster than 2.0 km/s, and half by those that live longer than 1.1 ps. These medians follow whichever modes still carry the heat, so more scattering can raise them.", "By frequency, in steps of 100 cm⁻¹ from zero, the shares of the heat are 75, 1, 1, 0, 7 and 16%. By branch, counted from the lowest at each wavevector, the first 6 carry 35, 19, 16, 2, 1 and 0%, and the other 18 together 26%.", "These are the 8 modes with the largest shares of the heat on this mesh of 1,701 wavevectors, each with its number of equivalent wavevectors, its frequency, speed and lifetime, and their joint share: branch 3 at q = (1/9, 0, 0), ×6, 15 cm⁻¹, 2.6 km/s, 5.1 ps, 2.0%; branch 2 at q = (1/9, 0, 0), ×6, 9 cm⁻¹, 1.6 km/s, 12 ps, 1.6%; branch 3 at q = (1/9, 0, 1/7), ×6, 19 cm⁻¹, 2.5 km/s, 4.6 ps, 1.5%; branch 1 at q = (0, 1/9, 1/7), ×6, 10 cm⁻¹, 1.6 km/s, 9.0 ps, 1.2%; branch 3 at q = (0, 1/9, 1/7), ×6, 19 cm⁻¹, 2.5 km/s, 3.2 ps, 1.1%; branch 1 at q = (1/9, 0, 1/7), ×6, 9 cm⁻¹, 1.6 km/s, 5.8 ps, 0.8%; branch 2 at q = (1/9, 0, 1/7), ×6, 15 cm⁻¹, 2.0 km/s, 3.3 ps, 0.7%; branch 2 at q = (0, 1/9, 1/7), ×6, 14 cm⁻¹, 2.1 km/s, 2.8 ps, 0.7%. The modes nearest Γ also stand for the longer waves that the mesh misses, so their shares, and those of the lowest frequencies, depend on the mesh. The four-phonon rates are sampled at random, so the lifetime and share of a mode that is scattered mostly that way can be far off.", "It would be 100% higher without four-phonon scattering, the same with one isotope of each element, and the same by relaxation times. The rise without four-phonon scattering is more than those collisions' share suggests, partly since it rests on modes with little other scattering, which are sampled coarsely. Tunnelling between modes gives 46% of it, or 0.26 W/(m K), which is left out of the shares of the heat above. Our own correction for the longest sound waves, which phono3py's mesh samples poorly, gives 3% of the conductivity. In grains of 100 nm, whose walls scatter every phonon, it is 0.56 W/(m K), or 98% as much. That includes 0.26 W/(m K) of tunnelling, which was calculated again with the walls' scattering added to the modes' widths. Of the heat in those grains, tunnelling aside, half is carried below 35 cm⁻¹ and nine tenths below 530, and the lowest three branches carry 70%. With tunnelling, the conductivity within such a grain is 0.49 W/(m K) along a, 0.49 along b and 0.70 along c. Tunnelling isn't calculated again for the mean values without four-phonon scattering and with one isotope of each element, but is held at 0.26 W/(m K).", "By the fitted force constants, the lowest optical mode at Γ is 66 cm⁻¹, moving the atoms mostly perpendicular to c, with 59% of its kinetic energy on Cs, 25% on F and 17% on Br; and the lowest mode of the waves that double the cell, at q = (0, 1/2, 1), is 20 cm⁻¹, moving the atoms mostly along c, with 42% of its kinetic energy on Cs, 34% on F and 24% on Br. Under 40 cm⁻¹ the fit can be off by tens of cm⁻¹, and can hide a weak instability. A mode can be low because its atoms are heavy, so these shares needn't show which atom is held most loosely.", "At 300 K its phonons are strongly damped. Heat then also shifts their frequencies, which is left out, and can change the value by a third or more.", "A separate calculation of its harmonic spectrum, by frozen waves, found no imaginary mode at its own wavevectors."]}, "run_times": {"this_property": ["Drawing of randomly displaced supercells: 1 s on 4 vCPUs (Intel Xeon).", "r²SCAN single point, 172 runs: from 6 s (24 atoms, 2×2×2 k-mesh) to 23 s (40 atoms, 9 k-points) on 4 vCPUs (AMD EPYC), summing to 40 min.", "r²SCAN single point, 2 runs (40 atoms, 12 k-points): 10 to 11 s each on 16 vCPUs (AMD EPYC).", "r²SCAN DFPT permittivity and Born charges with their ground state (8 atoms, 81 k-points, further k-points of its own for the field's response): 8 s on 16 vCPUs (AMD EPYC).", "phono3py and FourPhonon, phonon Boltzmann transport with three-phonon scattering and randomly sampled four-phonon processes, after a fit of force constants to given forces (8 atoms, 1,701 three-phonon q-points): 7.4 min on 16 vCPUs (AMD EPYC).", "Together these used 4.7 vCPU-hours."]}}